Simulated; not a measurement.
{"title": "an adsorbed AlCl taking Cl from the terrace, and leaving as AlCl₂, on RuAl(110) with 1 Cl on the cell's terrace", "sort": "a metal adatom's uptake of a ligand, and its desorption", "process": "chemical etching, by neutral molecules or atoms in a vacuum, with no ions, light or solvent", "equation": "*AlCl + *Cl → AlCl₂(g)", "notation": "A star marks an atom or group that is bound to the metal, and (g) one molecule in the gas. The adatom is written with every ligand that touches it, whether or not that also touches the terrace.", "surface": "RuAl(110), with one Al adatom as *AlCl, and 1 further Cl on the terrace in each cell (1.0 per nm²). A learned potential relaxed 240 arrangements, and DFT 3 of the lowest that have just those ligands on the adatom, a further Cl near it and a whole terrace. The lowest that kept those ligands and the terrace in DFT is used, and another form may be lower.", "series": [{"series": "A metal's adatom takes a ligand from the terrace and desorbs (the element that it takes: Cl; the atoms of that element that it already has: 1; its other ligands, which are O atoms: 0; the atoms of that element on the cell's terrace: 1)", "what_changes": "the metal and its face", "here": "Al on RuAl(110)"}, {"series": "A metal's adatom takes a ligand from the terrace and desorbs (the metal and its face: Al on RuAl(110); the atoms of that element that it already has: 1; its other ligands, which are O atoms: 0; the atoms of that element on the cell's terrace: 1)", "what_changes": "the element that it takes", "here": "Cl"}, {"series": "A metal's adatom takes a ligand from the terrace and desorbs (the metal and its face: Al on RuAl(110); the element that it takes: Cl; its other ligands, which are O atoms: 0; the atoms of that element on the cell's terrace: 1)", "what_changes": "the atoms of that element that it already has", "here": 1}, {"series": "A metal's adatom takes a ligand from the terrace and desorbs (the metal and its face: Al on RuAl(110); the element that it takes: Cl; the atoms of that element that it already has: 1; its other ligands, which are O atoms: 0)", "what_changes": "the atoms of that element on the cell's terrace", "here": 1}], "method": {"slab": "The slab was cut from the bulk crystal, with 4 atomic layers. The lowest 2 are held at the bulk's places. For this record DFT relaxed all but the 32 held atoms of the slab's 67 (Al₃₃Ru₃₂Cl₂), in a periodic cell of 11.91 by 10.31 Å at 125° (1.00 nm²) that is 22.5 Å high.", "dft": "Plane-wave PAW DFT, with a cutoff of 510 eV (around which the plane waves fade out), a 3×3 mesh of k-points centred on Γ, Gaussian smearing of 0.2 eV and a dipole correction. Each gas is one molecule in a box, at the same cutoff. Structures were converged on r²SCAN+rVV10's own forces, to 0.03 eV/Å unless a doubt says otherwise, by our optimiser, in which a learned potential only chooses the next point. Each energy is then a single point with a search for lower electronic states, magnetic ones included. The values in rev-vdW-DF2 and RPBE are such single points on r²SCAN+rVV10's structures, and not those methods' own minima or saddles. RPBE has no dispersion term, so can put a state that dispersion binds, as it does a large adsorbed molecule, far too high.", "search": "Paths were searched with the potential PET-MAD (PET-MAD-S 1.6, learned from r²SCAN without spin), with D3(BJ) added. From 2 choices of reacting atoms it relaxed 95 poses with the bonds half made, tried to climb from 2 of them to saddles, and drove the bonds from 10 other starts, and found 12 paths, repeats included. The choices were of these sorts: with Cl pulled along the terrace; with Cl pulled off the terrace. 3 of the lowest paths were then tried in DFT. Each saddle has a negative curvature in DFT, and was followed down on both sides. A lower path, or another reaction altogether, may exist. Beside those counts, a second search from 21 new starts, with another learned potential, offered DFT one further path. A further search with the first potential set a terrace's Cl down all around the group, and pulled it in from 4 places where it came to rest. That gave no path, or none that looked clearly better, for DFT to follow. The path from those searches leaves out a move of over 1 Å on the terrace. So a learned potential tried 209 hops, turns and uptakes, in search of a whole route, with any minima that the terrace's symmetry or an exchange of like atoms relates taken as one. DFT sized 1 route, by a few steps of relaxation at new minima, and across the proposed modes of new saddles. The record gives the best that DFT then followed, with each saddle converged and followed down on both sides. Not every saddle's vibrations were calculated, and at those without, only a few directions were tested for a second negative curvature.", "zero_point_terms": "They are harmonic, from the vibrations of 9 atoms at and around the reacting bonds, with all the others held.", "warnings": "The optimiser's points go through the program's interface for dynamics, which can warn of a trajectory's energy whenever the search jumps to an unrelated structure. A real change of electronic state at a given structure shows against its single point, and is then listed as a doubt."}, "known_errors": ["This sort of step hasn't been checked against measurements. In a related check of 14 measured bonds of H, O, Cl and I atoms to metals, r²SCAN+rVV10 overbound by a mean 12% (28% in the four with a halogen), where RPBE erred by 5%.", "In 25 such steps whose site and path were searched again, from other seeds and harder, the barrier moved by a mean 0.09 eV (16%). It fell by 0.1 to 0.2 eV in four, and rose by 0.1 to 0.5 eV in six. ", "Energies are electronic ones, extrapolated to no smearing, with no zero-point, thermal or entropy terms and no spin–orbit coupling. They hold for this slab and coverage, and the slab's size wasn't varied for this case.", "The adatom stands for one that a step edge, an ion or earlier etching has supplied, and the cost of making it isn't included. Real metals often etch through a thicker reacted layer, or as dimers and trimers, which weren't calculated."], "doubts": ["The leaving molecule has an open shell, for which semilocal DFT without spin–orbit coupling is less sure. That bears only on the energies to the gas.", "Some of these results are doubtful; see the notes after them."], "reacting_bonds": {"mechanism_searched": "The adatom binds one more Cl, which may also stay bound to the terrace. The path ends at the adsorbed AlCl₂, if that has a minimum, and the desorption is then given only as an energy.", "bonds_to_form": ["Al65–Cl67"], "bonds_free_to_break_or_stay": ["Ru51–Cl67", "Ru53–Cl67", "Al58–Cl67"]}, "outcome": "4 saddles were found on the path. The step's largest rise is from the surface before the step to the products apart. At the path's end the new ligand is on 1 terrace atom.", "values": [{"quantity": "barrier", "definition": "The energy of saddle 4 less that of the surface before the step. It's the path's largest rise from a minimum to a later saddle.", "eV": {"r²SCAN+rVV10": 0.41, "rev-vdW-DF2": 0.4, "RPBE": 0.31}, "agreement": "The slab's 2 methods with dispersion span 0.01 eV, or 2% of r²SCAN+rVV10's value.", "zero_point_term_to_add_eV": {"r²SCAN+rVV10": -0.01}}, {"quantity": "reverse barrier", "definition": "The energy of saddle 4 less that of the path's end. It's the largest such rise on the way back from the path's end, from a minimum that has the new bond, and before any clearly lower one that lacks it.", "eV": {"r²SCAN+rVV10": 0.14, "rev-vdW-DF2": 0.12, "RPBE": 0.2}, "agreement": "The slab's 2 methods with dispersion span 0.02 eV, or 14% of r²SCAN+rVV10's value.", "zero_point_term_to_add_eV": {"r²SCAN+rVV10": -0.01}}, {"quantity": "largest rise", "definition": "Each method's own largest rise from one state to a later one, between the reactants and the products, among the states that it calculated. In r²SCAN+rVV10 it's from the surface before the step to the products apart.", "eV": {"r²SCAN+rVV10": 3.95, "rev-vdW-DF2": 3.68, "RPBE": 2.78}, "agreement": "The slab's 2 methods with dispersion span 0.27 eV, or 7% of r²SCAN+rVV10's value.", "zero_point_term_to_add_eV": {"r²SCAN+rVV10": -0.04}}, {"quantity": "reaction energy", "definition": "The energy of the products apart less that of the surface before the step. It's negative where the step releases energy. The surface after was relaxed from an earlier path's end, and may not be in its lowest form.", "eV": {"r²SCAN+rVV10": 3.95, "rev-vdW-DF2": 3.68, "RPBE": 2.78}, "agreement": "The slab's 2 methods with dispersion agree on the sign, and span 0.27 eV, or 7% of r²SCAN+rVV10's value. RPBE, without dispersion, has the same sign as r²SCAN+rVV10.", "zero_point_term_to_add_eV": {"r²SCAN+rVV10": -0.04}}, {"quantity": "reaction energy before anything leaves", "definition": "The energy of the path's end less that of the surface before the step. The path's end may not be the adsorbed product's lowest form.", "eV": {"r²SCAN+rVV10": 0.27, "rev-vdW-DF2": 0.27, "RPBE": 0.12}, "agreement": "The slab's 2 methods with dispersion agree on the sign, and span 0.00 eV, or 0% of r²SCAN+rVV10's value. RPBE, without dispersion, has the same sign as r²SCAN+rVV10.", "zero_point_term_to_add_eV": {"r²SCAN+rVV10": 0.0}}, {"quantity": "desorption energy of what leaves", "definition": "The energy of the products apart less that of the path's end. It includes the surface's relaxation afterwards, and no barrier to it was searched for. The path's end may not be the adsorbed product's lowest form.", "eV": {"r²SCAN+rVV10": 3.68, "rev-vdW-DF2": 3.41, "RPBE": 2.67}, "agreement": "The slab's 2 methods with dispersion agree on the sign, and span 0.27 eV, or 7% of r²SCAN+rVV10's value. RPBE, without dispersion, has the same sign as r²SCAN+rVV10.", "zero_point_term_to_add_eV": {"r²SCAN+rVV10": -0.04}}], "rate_constants": {"about": "log₁₀ of rates in s⁻¹ over one saddle at one site, by harmonic transition-state theory. Each takes its method's energies, and r²SCAN+rVV10's quantum vibrations of the atoms that the zero-point terms cover, with those under 50 cm⁻¹ raised to that. The spread is that of the methods with dispersion. It isn't the whole error, since tunnelling, other paths, anharmonic motion and the other atoms' entropy are left out. None is given where a barrier is too low for the theory, or from a molecule that the method binds by under 3kT. They haven't been checked against measurements, and aren't rates of growth or etching.", "tables": [{"of": "From the surface before the step over saddle 4. The products lie above this saddle, so the whole step can be far slower.", "rates": [{"celsius": 25, "log10_per_second": {"r²SCAN+rVV10": 5.7, "rev-vdW-DF2": 5.9, "RPBE": 7.3}, "spread_in_decades": 0.2}, {"celsius": 250, "log10_per_second": {"r²SCAN+rVV10": 8.6, "rev-vdW-DF2": 8.8, "RPBE": 9.6}, "spread_in_decades": 0.2}, {"celsius": 600, "log10_per_second": {"r²SCAN+rVV10": 10.2, "rev-vdW-DF2": 10.3, "RPBE": 10.8}, "spread_in_decades": 0.1}]}, {"of": "Backwards from the path's end over saddle 4.", "rates": [{"celsius": 25, "log10_per_second": {"r²SCAN+rVV10": 9.9, "rev-vdW-DF2": 10.3, "RPBE": 9.0}, "spread_in_decades": 0.4}, {"celsius": 250, "log10_per_second": {"r²SCAN+rVV10": 11.0, "rev-vdW-DF2": 11.2, "RPBE": 10.5}, "spread_in_decades": 0.2}, {"celsius": 600, "log10_per_second": {"r²SCAN+rVV10": 11.5, "rev-vdW-DF2": 11.6, "RPBE": 11.2}, "spread_in_decades": 0.1}]}]}, "notes": ["A separate search found no form of the adsorbed product that lies more than 0.05 eV below the path's end in r²SCAN+rVV10.", "In rev-vdW-DF2 the atoms' moments differ much from r²SCAN+rVV10's in the surface before the step, the surface after the step, saddle 1, saddle 2, saddle 3, intermediate 3, saddle 4 and the path's end.", "In RPBE the atoms' moments differ much from r²SCAN+rVV10's in the surface before the step, the surface after the step, saddle 1, saddle 2, saddle 3, intermediate 3, saddle 4 and the path's end."], "states": {"about": "All of these are r²SCAN+rVV10's, unless a key names another method. An atom's number is its place in the cell, and a bonded neighbour is any atom within about 1.3 times the sum of the covalent radii, which at a saddle can be a mere contact. Energies count from the surface before the step, with any arriving gas far away. An imaginary wavenumber is from DFT's curvature along a direction that the optimiser's model gave, so its size is a lower limit. Atoms' moments are Hirshfeld's. Where a molecule has no bound empty level, its LUMO is a state of its box. A d band's centre is taken from 10 eV below the Fermi level to 5 eV above. The dipole is the whole cell's, and is positive where its positive end is on top.", "in_order": [{"state": "the surface before the step", "is": "a minimum", "energy_eV": 0.0, "lengths_Å": {"Al65–Cl67": 3.54, "Ru51–Cl67": 4.31, "Ru53–Cl67": 5.52, "Al58–Cl67": 4.48}, "bonded_neighbours_Å": {"Ru51": "Al65 2.44, Al58 2.55, Al59 2.57, Al57 2.58, Al43 2.59, Al64 2.61, Al41 2.62, Ru53 2.83, Ru35 2.98, Ru38 3.01", "Ru53": "Al60 2.55, Al43 2.56, Al59 2.58, Al61 2.58, Al58 2.58, Al45 2.59, Ru51 2.83, Ru40 2.94, Ru37 2.97, Ru55 3.09", "Al58": "Ru52 2.51, Ru51 2.55, Ru37 2.56, Ru50 2.56, Ru35 2.58, Ru53 2.58, Al42 2.93, Al60 2.96, Al64 3.00, Al43 3.04", "Al65": "Cl66 2.09, Ru51 2.44, Ru49 2.44, Al57 2.79, Al64 2.83", "Cl67": "Al57 2.45, Ru54 2.48, Ru52 2.48"}, "bader_charges_e": {"Ru51": -2.41, "Ru53": -1.82, "Al58": 1.78, "Al65": 1.89, "Cl67": -0.65}, "moments_muB": {"cell": 0.93, "Ru51": -0.04, "Ru53": -0.09, "Al58": 0.01, "Al65": 0.0, "Cl67": -0.03}, "work_function_eV": 5.36, "d_band_centres_from_the_fermi_level_eV": {"Ru51": -1.34, "Ru53": -1.22}, "cell's_moment_by_method_muB": {"r²SCAN+rVV10": 0.9, "rev-vdW-DF2": 0.0, "RPBE": 0.0}, "dipole_e_Å": -0.29}, {"state": "the path's start", "is": "a minimum", "energy_eV": 0.0, "lengths_Å": {"Al65–Cl67": 3.54, "Ru51–Cl67": 4.31, "Ru53–Cl67": 5.52, "Al58–Cl67": 4.48}}, {"state": "saddle 1", "is": "a saddle", "energy_eV": 0.07, "lengths_Å": {"Al65–Cl67": 4.35, "Ru51–Cl67": 5.05, "Ru53–Cl67": 4.81, "Al58–Cl67": 4.07}, "angles_deg": {"Ru51–Cl67–Al65": 29, "Ru53–Cl67–Al65": 146, "Al58–Cl67–Al65": 117}, "imaginary_wavenumber_per_cm": 38, "bonded_neighbours_Å": {"Ru51": "Al65 2.44, Al59 2.56, Al58 2.56, Al57 2.57, Al43 2.59, Al64 2.61, Al41 2.62, Ru53 2.85, Ru35 2.99, Ru38 3.00, Ru49 3.13", "Ru53": "Al60 2.54, Al43 2.56, Al58 2.58, Al59 2.58, Al61 2.59, Al45 2.59, Ru51 2.85, Ru40 2.95, Ru37 2.97, Ru55 3.07", "Al58": "Ru52 2.56, Ru50 2.56, Ru51 2.56, Ru37 2.57, Ru35 2.58, Ru53 2.58, Al42 2.95, Al60 2.97, Al64 2.99, Al43 3.02", "Al65": "Cl66 2.09, Ru49 2.44, Ru51 2.44, Al57 2.83, Al64 2.84", "Cl67": "Ru52 2.41, Ru54 2.41"}, "bader_charges_e": {"Ru51": -2.39, "Ru53": -1.84, "Al58": 1.76, "Al65": 1.88, "Cl67": -0.53}, "moments_muB": {"cell": 1.63, "Ru51": -0.04, "Ru53": -0.07, "Al58": 0.01, "Al65": 0.0, "Cl67": -0.01}, "work_function_eV": 5.39, "dipole_e_Å": -0.31, "other_bonds_since_the_reactants": "Al57–Cl67 parted"}, {"state": "intermediate 1", "is": "a minimum", "energy_eV": 0.03, "lengths_Å": {"Al65–Cl67": 4.98, "Ru51–Cl67": 5.55, "Ru53–Cl67": 4.26, "Al58–Cl67": 3.76}, "other_bonds_since_the_reactants": "Al60–Cl67 formed, and Al57–Cl67 parted"}, {"state": "saddle 2", "is": "a saddle", "energy_eV": 0.35, "lengths_Å": {"Al65–Cl67": 5.69, "Ru51–Cl67": 4.82, "Ru53–Cl67": 3.55, "Al58–Cl67": 2.93}, "angles_deg": {"Ru51–Cl67–Al65": 25, "Ru53–Cl67–Al65": 57, "Al58–Cl67–Al65": 44}, "imaginary_wavenumber_per_cm": 59, "bonded_neighbours_Å": {"Ru51": "Al65 2.44, Al58 2.53, Al59 2.57, Al43 2.59, Al64 2.60, Al57 2.60, Al41 2.61, Ru53 2.86, Ru38 2.99, Ru35 3.00, Ru49 3.14", "Ru53": "Al59 2.55, Al61 2.55, Al43 2.56, Al45 2.58, Al60 2.60, Al58 2.63, Ru51 2.86, Ru40 2.90, Ru37 2.98, Ru55 3.07", "Al58": "Ru51 2.53, Ru37 2.54, Ru35 2.55, Ru50 2.56, Ru52 2.61, Ru53 2.63, Al42 2.95, Al64 2.96, Al43 2.99, Al60 3.02", "Al65": "Cl66 2.09, Ru51 2.44, Ru49 2.44, Al64 2.82, Al57 2.83", "Cl67": "Al60 2.36, Ru52 2.48"}, "bader_charges_e": {"Ru51": -2.4, "Ru53": -1.76, "Al58": 1.83, "Al65": 1.88, "Cl67": -0.71}, "moments_muB": {"cell": 0.77, "Ru51": -0.07, "Ru53": -0.17, "Al58": 0.01, "Al65": 0.0, "Cl67": -0.01}, "work_function_eV": 5.37, "dipole_e_Å": -0.3, "other_bonds_since_the_reactants": "Al60–Cl67 formed, and Ru54–Cl67 and Al57–Cl67 parted"}, {"state": "intermediate 2", "is": "a minimum", "energy_eV": 0.31, "lengths_Å": {"Al65–Cl67": 5.12, "Ru51–Cl67": 4.26, "Ru53–Cl67": 3.12, "Al58–Cl67": 2.47}, "other_bonds_since_the_reactants": "Al60–Cl67 formed, and Ru54–Cl67 and Al57–Cl67 parted"}, {"state": "saddle 3", "is": "a saddle", "energy_eV": 0.41, "lengths_Å": {"Al65–Cl67": 4.24, "Ru51–Cl67": 3.37, "Ru53–Cl67": 2.49, "Al58–Cl67": 2.34}, "angles_deg": {"Ru51–Cl67–Al65": 35, "Ru53–Cl67–Al65": 88, "Al58–Cl67–Al65": 73}, "imaginary_wavenumber_per_cm": 74, "bonded_neighbours_Å": {"Ru51": "Al65 2.46, Al57 2.56, Al59 2.57, Al43 2.61, Al64 2.61, Al58 2.62, Al41 2.63, Ru53 2.84, Ru38 3.01, Ru35 3.02, Ru49 3.14", "Ru53": "Cl67 2.49, Al61 2.53, Al43 2.56, Al59 2.57, Al45 2.60, Al60 2.63, Al58 2.67, Ru51 2.84, Ru40 2.97, Ru37 2.98, Ru55 3.07", "Al58": "Cl67 2.34, Ru50 2.53, Ru35 2.56, Ru37 2.56, Ru52 2.57, Ru51 2.62, Ru53 2.67, Al42 2.91, Al64 2.95, Al60 3.01, Al43 3.08", "Al65": "Cl66 2.09, Ru49 2.40, Ru51 2.46, Al57 2.82, Al64 2.83", "Cl67": "Al58 2.34, Ru53 2.49"}, "bader_charges_e": {"Ru51": -2.26, "Ru53": -1.54, "Al58": 1.99, "Al65": 1.88, "Cl67": -0.71}, "moments_muB": {"cell": 1.04, "Ru51": -0.05, "Ru53": -0.11, "Al58": 0.0, "Al65": 0.0, "Cl67": 0.0}, "work_function_eV": 5.31, "dipole_e_Å": -0.26, "other_bonds_since_the_reactants": "Ru52–Cl67, Ru54–Cl67 and Al57–Cl67 parted"}, {"state": "intermediate 3", "is": "a minimum", "energy_eV": 0.06, "lengths_Å": {"Al65–Cl67": 3.37, "Ru51–Cl67": 2.48, "Ru53–Cl67": 2.46, "Al58–Cl67": 2.44}, "bonded_neighbours_Å": {"Ru51": "Al65 2.47, Al57 2.57, Al59 2.58, Al64 2.63, Al58 2.65, Al43 2.66, Al41 2.71, Cl67 2.48, Ru53 2.89, Ru38 3.06, Ru35 3.10, Ru49 3.13", "Ru53": "Cl67 2.46, Al61 2.53, Al43 2.59, Al60 2.60, Al59 2.60, Al45 2.62, Al58 2.68, Ru51 2.89, Ru40 2.98, Ru55 3.00, Ru37 3.03", "Al58": "Cl67 2.44, Ru52 2.53, Ru50 2.54, Ru37 2.56, Ru35 2.56, Ru51 2.65, Ru53 2.68, Al42 2.91, Al60 2.96, Al64 2.99, Al43 3.02", "Al65": "Cl66 2.09, Ru49 2.38, Ru51 2.47, Al57 2.83, Al64 2.88", "Cl67": "Al58 2.44, Ru53 2.46, Ru51 2.48"}, "bader_charges_e": {"Ru51": -1.97, "Ru53": -1.58, "Al58": 1.96, "Al65": 1.9, "Cl67": -0.64}, "moments_muB": {"cell": 0.76, "Ru51": -0.01, "Ru53": -0.23, "Al58": 0.01, "Al65": 0.0, "Cl67": -0.01}, "work_function_eV": 5.24, "dipole_e_Å": -0.23, "other_bonds_since_the_reactants": "Ru52–Cl67, Ru54–Cl67 and Al57–Cl67 parted"}, {"state": "saddle 4", "is": "a saddle", "energy_eV": 0.41, "lengths_Å": {"Al65–Cl67": 2.58, "Ru51–Cl67": 2.52, "Ru53–Cl67": 3.33, "Al58–Cl67": 2.57}, "angles_deg": {"Ru51–Cl67–Al65": 58, "Ru53–Cl67–Al65": 112, "Al58–Cl67–Al65": 110}, "imaginary_wavenumber_per_cm": 84, "bonded_neighbours_Å": {"Ru51": "Al65 2.47, Al59 2.54, Al57 2.58, Al43 2.60, Al58 2.61, Al41 2.66, Al64 2.68, Cl67 2.52, Ru53 2.87, Ru38 3.00, Ru35 3.07, Ru49 3.14", "Ru53": "Al61 2.54, Al43 2.56, Al45 2.56, Al60 2.57, Al59 2.60, Al58 2.63, Ru51 2.87, Ru40 2.96, Ru37 2.96, Ru55 3.06", "Al58": "Ru52 2.54, Ru35 2.56, Ru50 2.58, Ru37 2.58, Ru51 2.61, Ru53 2.63, Cl67 2.57, Al42 2.95, Al60 2.99, Al64 3.00, Al43 3.03", "Al65": "Cl66 2.09, Cl67 2.58, Ru49 2.43, Ru51 2.47, Al57 2.85, Al64 2.93", "Cl67": "Ru51 2.52, Al58 2.57, Al65 2.58"}, "bader_charges_e": {"Ru51": -1.94, "Ru53": -1.81, "Al58": 1.9, "Al65": 1.99, "Cl67": -0.72}, "moments_muB": {"cell": 0.87, "Ru51": -0.03, "Ru53": -0.17, "Al58": 0.01, "Al65": 0.0, "Cl67": 0.0}, "work_function_eV": 5.32, "dipole_e_Å": -0.27, "other_bonds_since_the_reactants": "Ru52–Cl67, Ru54–Cl67 and Al57–Cl67 parted"}, {"state": "the path's end", "is": "a minimum", "energy_eV": 0.27, "lengths_Å": {"Al65–Cl67": 2.22, "Ru51–Cl67": 2.53, "Ru53–Cl67": 3.81, "Al58–Cl67": 3.4}, "bonded_neighbours_Å": {"Ru51": "Cl67 2.53, Al59 2.56, Al58 2.58, Al57 2.60, Al64 2.62, Al43 2.64, Al65 2.67, Al41 2.68, Ru53 2.94, Ru38 3.05, Ru35 3.08, Ru49 3.12", "Ru53": "Al45 2.55, Al61 2.56, Al60 2.56, Al43 2.56, Al58 2.60, Al59 2.60, Ru51 2.94, Ru37 2.96, Ru40 2.97, Ru55 3.03", "Al58": "Ru35 2.55, Ru37 2.55, Ru52 2.55, Ru50 2.58, Ru51 2.58, Ru53 2.60, Al42 2.93, Al43 2.95, Al60 2.99, Al64 3.01", "Al65": "Cl66 2.11, Cl67 2.22, Ru49 2.42, Ru51 2.67, Al57 2.87, Al64 3.07", "Cl67": "Al65 2.22, Ru51 2.53"}, "bader_charges_e": {"Ru51": -1.72, "Ru53": -1.84, "Al58": 1.78, "Al65": 2.08, "Cl67": -0.74}, "moments_muB": {"cell": 0.74, "Ru51": -0.04, "Ru53": -0.18, "Al58": 0.01, "Al65": 0.0, "Cl67": 0.0}, "work_function_eV": 5.37, "dipole_e_Å": -0.3, "other_bonds_since_the_reactants": "Ru52–Cl67, Ru54–Cl67 and Al57–Cl67 parted"}, {"state": "the surface after the step", "is": "a minimum", "bonded_neighbours_Å": {"Ru51": "Al43 2.57, Al64 2.58, Al41 2.58, Al57 2.58, Al58 2.58, Al59 2.58, Ru38 2.97, Ru35 2.97, Ru53 2.98, Ru49 2.99", "Ru53": "Al61 2.58, Al43 2.58, Al45 2.58, Al60 2.58, Al58 2.58, Al59 2.58, Ru37 2.97, Ru40 2.97, Ru51 2.98, Ru55 2.98", "Al58": "Ru35 2.56, Ru37 2.57, Ru50 2.58, Ru52 2.58, Ru51 2.58, Ru53 2.58, Al42 2.97, Al43 2.97, Al64 2.98, Al60 2.98"}, "bader_charges_e": {"Ru51": -1.84, "Ru53": -1.83, "Al58": 1.72}, "moments_muB": {"cell": 0.0, "Ru51": -0.29, "Ru53": -0.3, "Al58": 0.01}, "work_function_eV": 4.83, "cell's_moment_by_method_muB": {"r²SCAN+rVV10": 0.0, "rev-vdW-DF2": 0.0, "RPBE": 0.0}, "dipole_e_Å": 0.0}, {"state": "the leaving gas", "is": "a molecule of AlCl₂", "lengths_Å": {"Al65–Cl67": 2.1}, "bonded_neighbours_Å": {"Al65": "Cl66 2.10, Cl67 2.10", "Cl67": "Al65 2.10"}, "bader_charges_e": {"Al65": 1.65, "Cl67": -0.82}, "moments_muB": {"molecule": 1.0, "Al65": 0.79}, "homo_lumo_gap_eV": {"r²SCAN+rVV10": 2.35}}]}, "structures": {"about": "Positions in Å of the reacting groups and the atoms that hold them, with the vacuum along +z. The minima and saddles are r²SCAN+rVV10's. The slab is periodic in its plane, so two bonded atoms may be printed a cell apart.", "the path's start": "Ru49 2.89 4.18 12.32; Ru51 6.04 4.18 12.32; Ru52 3.00 8.46 12.36; Ru53 8.87 4.22 12.27; Ru54 5.93 8.46 12.36; Al57 4.47 6.21 12.28; Al58 7.46 2.06 12.29; Al60 10.42 2.19 12.25; Al64 4.46 2.10 12.26; Al65 4.46 4.18 14.18; Cl66 4.46 4.11 16.27; Cl67 10.42 -0.70 14.21", "saddle 1": "Ru49 2.90 4.21 12.32; Ru51 6.03 4.21 12.32; Ru52 3.00 8.43 12.41; Ru53 8.89 4.22 12.27; Ru54 5.93 8.43 12.41; Al57 4.47 6.25 12.22; Al58 7.45 2.07 12.29; Al60 10.42 2.19 12.24; Al64 4.47 2.12 12.27; Al65 4.47 4.22 14.19; Cl66 4.47 4.25 16.27; Cl67 10.42 0.15 14.32", "saddle 2": "Ru49 2.90 4.21 12.32; Ru51 6.03 4.21 12.32; Ru52 3.01 8.41 12.33; Ru53 8.89 4.28 12.26; Ru54 5.94 8.42 12.27; Al57 4.46 6.28 12.25; Al58 7.43 2.10 12.27; Al60 10.44 2.20 12.31; Al64 4.46 2.14 12.28; Al65 4.47 4.21 14.19; Cl66 4.48 4.24 16.28; Cl67 9.43 1.43 14.29", "saddle 3": "Ru49 2.89 4.20 12.32; Ru51 6.03 4.22 12.36; Ru52 2.99 8.35 12.27; Ru53 8.87 4.23 12.30; Ru54 5.93 8.43 12.29; Al57 4.48 6.27 12.27; Al58 7.42 2.00 12.30; Al60 10.43 2.12 12.26; Al64 4.47 2.13 12.28; Al65 4.40 4.22 14.20; Cl66 4.55 4.20 16.28; Cl67 8.39 2.79 14.28", "saddle 4": "Ru49 2.91 4.18 12.34; Ru51 6.05 4.27 12.39; Ru52 3.00 8.43 12.28; Ru53 8.92 4.22 12.27; Ru54 5.93 8.43 12.29; Al57 4.46 6.29 12.26; Al58 7.43 2.05 12.31; Al60 10.42 2.14 12.30; Al64 4.44 2.13 12.23; Al65 4.42 4.25 14.25; Cl66 4.09 4.65 16.28; Cl67 6.72 3.12 14.53", "the path's end": "Ru49 2.90 4.20 12.31; Ru51 6.02 4.23 12.44; Ru52 2.99 8.45 12.29; Ru53 8.95 4.21 12.28; Ru54 5.94 8.41 12.29; Al57 4.45 6.30 12.25; Al58 7.45 2.09 12.26; Al60 10.44 2.13 12.29; Al64 4.44 2.14 12.27; Al65 4.17 4.37 14.36; Cl66 3.27 5.04 16.14; Cl67 6.24 3.81 14.93"}, "notes_on_the_results": {"doubts": ["In r²SCAN+rVV10 this slab is slightly lower with weak magnetic moments, which may be an artefact of the functional.", "The program warned of the electronic state or energy of saddle 1 (unconfirmed state)."]}, "run_times": ["search for an adatom's site with the learned potential PET-MAD and D3(BJ), 2 runs (67 atoms): 428 to 558 s each on 16 vCPUs (AMD EPYC).", "r²SCAN+rVV10 relaxation, with the learned potential PET-MAD choosing the steps, 9 runs (64 to 67 atoms): 112 to 1,897 s each on 16 vCPUs (AMD EPYC, AMD EPYC 9755, Intel Xeon).", "r²SCAN+rVV10 single point, with a search for lower electronic states, 19 runs (64 to 67 atoms): 580 to 2,924 s each on 16 vCPUs (AMD EPYC, AMD EPYC 9755, Intel Xeon).", "r²SCAN+rVV10 relaxations of a molecule in the DFT code, from several shapes and spins (3 atoms): 204 s on 8 vCPUs (AMD EPYC).", "search for the step's paths with the learned potential PET-MAD and D3(BJ) (67 atoms): 264 s on 16 vCPUs (AMD EPYC).", "starts for a second search with the learned potential PET-MAD and D3(BJ) (67 atoms): 114 s on 8 vCPUs (AMD EPYC).", "searches for saddles and their ends with a learned potential, and not DFT, 6 runs (67 atoms): 21 to 53 s each on one shared H100.", "single points on a second search's paths with the learned potential PET-MAD and D3(BJ) (67 atoms): 23 s on 4 vCPUs (Intel Xeon).", "r²SCAN+rVV10 search for saddles and their ends in the DFT code, with the learned potential PET-MAD choosing the steps, 2 runs (67 atoms): 7,596 to 7,837 s each on 16 vCPUs (AMD EPYC).", "r²SCAN+rVV10 relaxation of a molecule in the DFT code, with the learned potential PET-MAD choosing the steps, 2 runs (3 atoms): 32 to 33 s each on 8 vCPUs (AMD EPYC).", "r²SCAN+rVV10 single point of a molecule in the DFT code, with a search for lower electronic states, 2 runs (3 atoms): 23 to 33 s each on 8 vCPUs (AMD EPYC).", "rev-vdW-DF2 single point of a molecule in the DFT code, with a search for lower electronic states (3 atoms): 73 s on 8 vCPUs (Intel Xeon).", "RPBE single point of a molecule in the DFT code, with a search for lower electronic states (3 atoms): 44 s on 8 vCPUs (Intel Xeon).", "rev-vdW-DF2 single point, with a search for lower electronic states, 3 runs (67 atoms): 178 to 299 s each on 16 vCPUs (AMD EPYC, AMD EPYC 9755, Intel Xeon).", "RPBE single point, with a search for lower electronic states, 3 runs (67 atoms): 230 to 308 s each on 16 vCPUs (AMD EPYC 9755, Intel Xeon).", "rev-vdW-DF2 single points on 3 structures in the DFT code, with a search for lower electronic states (67 atoms): 1,451 s on 16 vCPUs (Intel Xeon).", "RPBE single points on 3 structures in the DFT code, with a search for lower electronic states (67 atoms): 880 s on 16 vCPUs (Intel Xeon).", "r²SCAN+rVV10 force constants by finite differences in the DFT code, 8 runs (64 to 67 atoms): 1,442 to 5,315 s each on 16 vCPUs (AMD EPYC, AMD EPYC 9755).", "r²SCAN+rVV10 force constants by finite differences in the DFT code (3 atoms): 315 s on 8 vCPUs (Intel Xeon).", "search for paths from an adatom's other sides with the learned potential PET-MAD and D3(BJ) (67 atoms): 192 s on 16 vCPUs (AMD EPYC).", "relaxations with a learned potential, and not DFT (67 atoms): 1 s on one shared H100.", "r²SCAN+rVV10 rough relaxation of a proposed saddle across its mode in the DFT code, with the learned potential PET-MAD choosing the steps, 4 runs (67 atoms): 563 to 3,141 s each on 16 vCPUs (AMD EPYC 9755, Intel Xeon 6975P-C).", "r²SCAN+rVV10 rough relaxation of a proposed minimum in the DFT code, with the learned potential PET-MAD choosing the steps, 3 runs (67 atoms): 580 to 1,438 s each on 16 vCPUs (AMD EPYC 9755).", "rev-vdW-DF2 single points on 5 structures in the DFT code, with a search for lower electronic states (67 atoms): 1,322 s on 16 vCPUs (AMD EPYC 9755).", "RPBE single points on 5 structures in the DFT code, with a search for lower electronic states (67 atoms): 1,158 s on 16 vCPUs (AMD EPYC 9755)."]}